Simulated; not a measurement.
{"material": "amorphous Zr₆₇Pt₃₃", "family": "amorphous metals", "design": {"base": "Zr", "second": "Pt", "second_percent": 33, "third": null, "third_percent": 0, "fourth": null, "fourth_percent": 0}, "nominal_atomic_percent": {"Pt": 33.0, "Zr": 67.0}, "method": "The learned potential PET-MAD-S 1.6 cooled 6 melts of about 100 atoms (starting temperature 2200 to 2300 K) at 17 to 18 K/ps, with its pressure corrected to DFT's, to 45% of their starting temperature, and then to 300 K in a few ps. r²SCAN then relaxed each glass's atoms and volume at 0 K. So fast a quench leaves more disorder than a real glass has, and the composition may really crystallise or unmix. VASP then calculated the cells in r²SCAN at one k-point, without spin. A cell counts as relaxed if no force is over 0.15 eV/Å. For the moduli, our DFT code relaxed the atoms of each cell further, to a tolerance of 0.01 eV/Å, in r²SCAN at one k-point, at VASP's volume and with spin treated as in VASP. In the cells that gave moduli, atoms moved by up to 0.38 Å, so some of the moduli are of a slightly different structure from the other values'. Our DFT code then relaxed the atoms again under each of six strains, at ±1%. A cell gives no moduli if an atom then moves by over 0.15 Å. The cells that stay elastic may be stiffer than the others. A standard error from two or three cells can be far too small. One k-point is coarse for a metal, so a finer mesh could move the moduli either way. The moduli are Voigt's averages, an upper bound. Neighbours are counted within the mean of their solid-angle shells, and their means are over the atoms. The mean bond length averages each kind of bond's median. The formation energy is from the elements' crystals and molecules, whose runs had their own cutoff and k-meshes, with no correction.", "check_against_measurements": {"summary": "Against measurements on amorphous metals, this method's mean error, and its root-mean-square error in a change, were: density 3% high and 9% (31 cases); Young's modulus 9% low and 17% (58 cases, and 2 with no value). Over amorphous materials of all sorts, they were 1% high and 2% for 50 bond lengths, and 1% high and 13% for 53 coordination numbers. No formation energy or thermal conductivity was compared. Magnetisations were compared almost only for alloys rich in Fe, Co and Ni. The spins start parallel, so a dilute alloy can keep a moment here and really be no ferromagnet, as Co₄₅Y₅₅ did, with 0.12 T. Moduli for which DFT relaxed the atoms under strain, as here, weren't compared with measurements. In those that were, a learned potential proposed how the atoms shift, which relaxes them less fully, and so gives stiffer values. So this record's method is probably further below measured moduli, on average, than that comparison shows.", "properties": {"density": {"bar": "missed, with an error in a change of 9%, against a bar of 5.5% and 80% for predicting no change", "least_change_taken_as_resolved": "10%"}, "Young's modulus": {"bar": "unchecked", "least_change_taken_as_resolved": "22%"}}}, "density_g_per_cm3": {"mean": 10.108, "standard_error": 0.01, "cells": 6}, "youngs_modulus_gpa": {"mean": 67.778, "standard_error": 3.161, "cells": 3}, "mean_coordination": {"mean": 12.22, "standard_error": 0.055, "cells": 6}, "mean_bond_length_angstrom": {"mean": 3.083, "standard_error": 0.006, "cells": 6}, "formation_energy_ev_per_atom": {"mean": -0.696, "standard_error": 0.004, "cells": 6}, "reuss_lower_bound_on_youngs_modulus_gpa": 62.888, "neighbours": {"Pt": {"Pt": {"number": 1.667, "median_distance_angstrom": 2.981}, "Zr": {"number": 8.616, "median_distance_angstrom": 2.867}}, "Zr": {"Pt": {"number": 4.244, "median_distance_angstrom": 2.867}, "Zr": {"number": 8.93, "median_distance_angstrom": 3.298}}}, "notes_on_the_results": {"remarks": ["Cell 1 gave no elastic constants. An atom moved by over 0.15 Å under a strain of 1%, which doesn't count as elastic.", "Cell 2 gave no elastic constants. An atom moved by over 0.15 Å under a strain of 1%, which doesn't count as elastic.", "Cell 3 gave no elastic constants. An atom moved by over 0.15 Å under a strain of 1%, which doesn't count as elastic."]}, "run_times": ["tight r²SCAN relaxation in our DFT code, 6 runs (100 atoms): 62 to 221 s each on 16 vCPUs (AMD EPYC, Intel Xeon).", "r²SCAN relaxations in our DFT code at a strain of each sign, 24 runs (100 atoms): 110 to 409 s each on 16 vCPUs (AMD EPYC, Intel Xeon)."]}